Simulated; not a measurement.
{"step": "Al–O + H₂ → Al–H + H–O", "site": "one of the stack's own Al–O bonds", "place": "1.1 Å into the amorphous Al₂O₃ from interface 2, β-Ga₂O₃(-201) over amorphous Al₂O₃", "stack": "amorphous Al₂O₃ on β-Ga₂O₃(-201)", "model": "The clean cell has 270 atoms and is 10.6 × 10.6 Å in the plane. It repeats 14 Å of β-Ga₂O₃ and 11 Å of amorphous Al₂O₃, with no vacuum. The periodic stack has 14 Å of β-Ga₂O₃(-201), at its own lattice, and 11 Å of amorphous Al₂O₃, with two abrupt interfaces and no hydrogen. The glass was melted and quenched between the crystal's faces, with springs to keep the crystal whole, on the learned potential NEP89, and then annealed on the learned potential PET-MAD, while a restraint kept the layers from polarising along the normal. This one was chosen from 8 that r²SCAN relaxed, by their energies, gaps, built-in fields and odd coordinations. r²SCAN aged it by keeping whichever of 350 local disturbances lowered it, and relaxed its atoms and its period. It keeps a mean in-plane tension of 4 GPa, the interfaces' own included. It is one model of many possible local structures. The Al₂O₃ has partly ordered, following the crystal, with its O in five planes, so it is no true glass, though its band edges are taken as the glass's.", "method": "Plane-wave PAW DFT in our DFT code, with waves that fade out about a cutoff of 510 eV and end at 561, the one k-point (¼, ¼, ¼) and 0.01 eV of Gaussian smearing. A model of springs sketched routes for this step, with its possible partners and the sides from which they meet. PET-MAD and another learned potential followed those, and proposed 2 routes. The meta-GGA r²SCAN took a single point at each one's top, and relaxed the ends of each, with all atoms free in a fixed lattice. It ran a climbing-image nudged elastic band of five inner images on 2 of them, and the one with about the lowest top is given, with a preference for the named bonds and for low ends. The screened hybrid HSE06 then relaxed that route's ends and band again. The values in the double range-separated hybrid HISS are single points on HSE06's structures. The values in r²SCAN+rVV10 and the GGA RPBE are single points on r²SCAN's structures. The periodic images of each stage's fitted dipole are removed by this study's own model of layered dielectrics. Every functional's start, top and end were solved with a search for lower electronic states. This is one step at one site of one model, and another mechanism can be lower. The energies have no vibrations, tunnelling or temperature.", "known_errors": "Against 10 measured activation energies of H₂'s reaction with dangling bonds and of the H's loss, with zero-point terms, HSE06 was 0.35 eV off on average (16% of their size). That missed our marks, but beat predicting no change between like cases. The others' mean misses were: HISS 0.36 eV (17%), r²SCAN 0.39 eV (18%). At the Si and Ge of a channel, its barriers counted from H₂ in the gas were on average 0.33 eV too low (21%), and its energies to free an H atom 0.48 eV too high (18%). Some of the measured barriers count from H₂ dissolved in the oxide, which could move that first error by 0.1 eV (6%) either way. Those are all in Si, SiGe, SiC or SiO₂, and no other material's, passivant's or step's energy was checked. In 162 cases drawn at random, a wider search from another seed found a top over 0.1 eV lower in r²SCAN for 11, by up to 1.05 eV (65% of its barrier). In 124 cases, VASP's r²SCAN barrier on the same structures differed by 0.01 eV on average (0.9%).", "conventions": "The reaction energy is the end's less the start's. Each is this route's own local minimum, with the reactants or the products side by side, and their lowest form can lie well under it. Atoms keep their numbers in the clean stack, but for added ones and the site's own H, which follow those, and z runs across the layers. Each near atom is given in one periodic image, so a bond may cross the cell's edge. An IAO charge is an atom's charge in our DFT code's intrinsic atomic orbitals.", "bonds_in_HSE06": {"broken": ["Al185–O208", "H271–H272"], "formed": ["O139–Al185", "Al185–H271", "O208–H272"]}, "barrier_eV": {"HSE06": 1.13, "HISS": 1.19, "r²SCAN": 1.18, "r²SCAN+rVV10": 1.2, "RPBE": 1.2}, "reverse_barrier_eV": {"HSE06": 0.08, "HISS": 0.09, "r²SCAN": 0.03, "r²SCAN+rVV10": 0.03, "RPBE": 0.03}, "reaction_energy_eV": {"HSE06": 1.06, "HISS": 1.1, "r²SCAN": 1.15, "r²SCAN+rVV10": 1.16, "RPBE": 1.17}, "eV over the neutral site alone and H₂ in the gas": {"start": {"HSE06": 0.46, "HISS": 0.4, "r²SCAN": 0.36, "r²SCAN+rVV10": 0.23, "RPBE": 0.79}, "top": {"HSE06": 1.59, "HISS": 1.6, "r²SCAN": 1.55, "r²SCAN+rVV10": 1.43, "RPBE": 1.98}, "end": {"HSE06": 1.52, "HISS": 1.5, "r²SCAN": 1.52, "r²SCAN+rVV10": 1.4, "RPBE": 1.95}}, "agreement_of_the_functionals": {"spread_of_the_barrier": "0.07 eV, or 6% of HSE06's barrier", "all_give_the_reaction_energy_one_sign": true}, "paths": {"HSE06": {"distance_along_it_angstrom": [0.0, 1.08, 2.18, 2.74, 3.78, 4.82, 5.21], "uncorrected_energy_eV": [0.0, 0.08, 0.09, 0.07, 0.6, 1.14, 1.06], "lengths_angstrom": {"O139–Al185": [2.68, 2.68, 2.69, 2.66, 2.44, 2.28, 2.29], "Al185–O208": [1.89, 1.9, 1.9, 1.91, 2.1, 2.66, 2.73], "Al185–H271": [3.21, 3.05, 3.1, 3.07, 2.29, 1.77, 1.69], "O208–H272": [2.69, 2.14, 2.0, 1.96, 1.77, 1.28, 1.04], "H271–H272": [0.75, 0.74, 0.74, 0.74, 0.75, 0.92, 1.18]}}, "r²SCAN": {"distance_along_it_angstrom": [0.0, 1.01, 1.92, 2.66, 3.78, 4.66, 4.97], "uncorrected_energy_eV": [0.0, 0.07, 0.13, 0.11, 0.78, 1.19, 1.15], "lengths_angstrom": {"O139–Al185": [2.67, 2.67, 2.67, 2.64, 2.37, 2.28, 2.28], "Al185–O208": [1.89, 1.9, 1.91, 1.91, 2.25, 2.66, 2.72], "Al185–H271": [3.18, 3.03, 3.06, 2.98, 2.2, 1.77, 1.7], "O208–H272": [2.67, 2.15, 2.03, 1.97, 1.73, 1.25, 1.07], "H271–H272": [0.75, 0.74, 0.74, 0.74, 0.76, 0.94, 1.14]}}}, "hydrogen's_vibrations_in_r²SCAN": {"moving_atoms_with_all_others_held": ["H271", "H272"], "harmonic_modes_per_cm": {"start": [366, 398, 513, 622, 745, 4293], "top": [34, 673, 990, 1346, 1595, 2142], "end": [740, 967, 1281, 1508, 1567, 1981], "H₂ in the gas": [4437]}, "note": "The top's unstable mode needs atoms that are held here, so it isn't among these, and the top's zero-point term keeps a mode too many.", "zero_point_energy_to_add_eV": {"barrier": {"H": -0.01, "D": -0.007}, "top_over_H₂_in_the_gas": {"H": 0.15, "D": 0.1}, "reverse_barrier": {"H": -0.078, "D": -0.055}, "reaction_energy": {"H": 0.069, "D": 0.049}}}, "rates": {"about": "Estimates as (kT/h) exp(−barrier/kT), with any zero-point term above, and with no entropy or tunnelling. They are for atoms that already lie as at that end, so the supply of a reactant isn't in them. A barrier under 0.15 eV has none, nor has a path with no top between its ends, or an end that is held or that lies over a dip. The isotope ratio is from the harmonic partition functions of the modes above. An error of 0.1 eV is a factor of 18 at 125 °C, and of 6 at 400 °C.", "forward at 125 °C": {"log10_per_second": {"HSE06": -1.3, "HISS": -2.0, "r²SCAN": -1.9, "r²SCAN+rVV10": -2.1, "RPBE": -2.1}, "spread_in_decades": 0.8, "rate_over_that_with_D_for_every_moving_H": 1.3}, "forward at 400 °C": {"log10_per_second": {"HSE06": 4.8, "HISS": 4.3, "r²SCAN": 4.4, "r²SCAN+rVV10": 4.2, "RPBE": 4.2}, "spread_in_decades": 0.6, "rate_over_that_with_D_for_every_moving_H": 1.3}}, "electrons_in_HSE06": {"gap of β-Ga₂O₃, eV": 4.19, "start": {"iao_charges": {"H271": 0.05, "H272": 0.02, "Al185": 1.32, "O208": -0.9}}, "top": {"iao_charges": {"H271": -0.14, "H272": 0.21, "Al185": 1.22, "O208": -0.89}, "localised orbitals over the valence edge of β-Ga₂O₃": [{"eV": 0.88, "spin": "both", "filling": 1.0, "largest_shares": {"O208": 0.29, "O259": 0.2, "H271": 0.19, "O127": 0.06}}]}, "end": {"iao_charges": {"H271": -0.25, "H272": 0.32, "Al185": 1.15, "O208": -0.81}, "localised orbitals over the valence edge of β-Ga₂O₃": [{"eV": 0.92, "spin": "both", "filling": 1.0, "largest_shares": {"H271": 0.37, "O208": 0.13, "O127": 0.09, "O259": 0.07}}]}}, "ends_in_HSE06": {"start": [{"atom": "H271", "bonds_angstrom": {"H272": 0.749}}, {"atom": "H272", "bonds_angstrom": {"H271": 0.749}}, {"atom": "Al185", "bonds_angstrom": {"O229": 1.775, "O208": 1.889, "O127": 1.919, "O254": 1.936, "O135": 2.071}}, {"atom": "O208", "bonds_angstrom": {"Al172": 1.798, "Al151": 1.835, "Al185": 1.889}, "bond_angles_degrees": [92.9, 118.8, 133.9]}], "end": [{"atom": "H271", "bonds_angstrom": {"Al185": 1.686}}, {"atom": "H272", "bonds_angstrom": {"O208": 1.038}}, {"atom": "Al185", "bonds_angstrom": {"H271": 1.686, "O229": 1.812, "O127": 1.894, "O135": 1.977, "O254": 2.001, "O139": 2.29}}, {"atom": "O208", "bonds_angstrom": {"H272": 1.038, "Al172": 1.775, "Al151": 1.819}, "bond_angles_degrees": [97.4, 101.5, 157.1]}]}, "near_atoms_in_HSE06_angstrom": {"start": {"H272": [-2.02, 1.11, 0.05], "H271": [-1.6, 1.52, 0.52], "O208": [-0.08, -0.63, -0.6], "Al185": [-0.45, -1.43, 1.07], "Al172": [1.63, -0.57, -1.17], "Al151": [-1.65, -1.21, -1.34], "O252": [2.47, -0.15, 0.34], "O229": [-1.99, -1.89, 0.32], "O254": [1.01, -2.62, 0.61], "Al159": [2.32, 1.37, 1.23], "O245": [-0.85, 1.93, -2.03], "O127": [-1.04, -0.27, 2.47], "O139": [1.58, -0.9, 2.74], "O218": [-3.01, 0.03, -1.39], "O258": [1.98, 0.93, -2.24], "O128": [1.14, 1.85, 2.49], "O259": [-1.43, -0.61, -3.12], "Al168": [-2.23, 0.96, -2.76], "Ga1": [2.63, -2.02, 1.66], "O213": [2.24, -2.1, -1.83], "O214": [-0.34, 3.65, -0.07], "O141": [-1.81, 2.74, 2.21], "Ga12": [-0.78, 1.62, 3.38], "O135": [-0.6, -2.85, 2.57], "Al158": [-1.78, 3.31, -1.23], "Ga7": [0.02, -1.38, 3.79], "Al192": [-2.77, -3.33, 1.08], "Ga3": [0.6, -4.13, 1.75], "O142": [-3.87, 0.59, 2.14], "Ga4": [-3.56, 2.39, 1.55], "Al198": [-4.62, 0.46, -0.93], "O199": [-3.0, 3.85, 0.13]}, "top, those over 0.1 Å from the start": {"H272": [0.0, 0.0, 0.0], "H271": [-0.02, 0.3, 0.87], "O208": [0.08, -0.57, -1.14], "Al185": [-0.37, -1.37, 1.35], "Al172": [1.8, -0.55, -1.33], "Al151": [-1.57, -1.16, -1.41], "O229": [-1.79, -1.76, 0.33], "O127": [-1.16, -0.28, 2.7], "O139": [1.42, -0.91, 2.69], "O218": [-2.9, 0.12, -1.32], "O258": [2.11, 0.99, -2.3], "O259": [-1.51, -0.57, -3.24], "O213": [2.37, -2.12, -1.87], "O141": [-1.83, 2.63, 2.1], "Ga12": [-0.89, 1.6, 3.41], "Ga7": [-0.04, -1.39, 3.95], "Al192": [-2.69, -3.2, 1.02]}, "end, those over 0.1 Å from the start": {"H272": [0.03, -0.06, -0.31], "H271": [0.08, 0.23, 0.83], "O208": [0.1, -0.55, -1.22], "Al185": [-0.36, -1.31, 1.36], "Al172": [1.87, -0.55, -1.35], "Al151": [-1.6, -1.17, -1.42], "O252": [2.54, -0.15, 0.25], "O229": [-1.77, -1.75, 0.31], "O127": [-1.17, -0.27, 2.72], "O139": [1.45, -0.91, 2.71], "O218": [-2.9, 0.12, -1.33], "O258": [2.12, 1.0, -2.31], "O259": [-1.52, -0.57, -3.24], "O213": [2.37, -2.13, -1.89], "O141": [-1.83, 2.64, 2.11], "Ga7": [-0.04, -1.39, 3.95], "Al192": [-2.68, -3.18, 1.02]}}, "other_routes_in_r²SCAN": ["Its top lies 0.01 eV under the given one's."], "run_times": ["r²SCAN relaxation in our DFT code (270 atoms): 60 s on 16 vCPUs (AMD EPYC).", "r²SCAN single point with a search for lower states in our DFT code, 4 runs (270 to 272 atoms): 108 to 434 s each on 16 vCPUs (AMD EPYC, Intel Xeon).", "sketches of the reaction's routes from a model of springs: 3 s on 2 vCPUs (AMD EPYC).", "searches for saddles and their ends with a learned potential, and not DFT (272 atoms): 47 s on one shared H100.", "r²SCAN single point in our DFT code, 2 runs (272 atoms): 50 to 132 s each on 16 vCPUs (AMD EPYC, Intel Xeon).", "r²SCAN relaxation of a reaction's end in our DFT code, 4 runs (272 atoms): 52 to 109 s each on 16 vCPUs (AMD EPYC, AMD EPYC 9755, Intel Xeon 6975P-C).", "search of the reaction's routes with the learned potential PET-MAD (272 atoms): 1,109 s on 16 vCPUs (AMD EPYC).", "r²SCAN elastic band in our DFT code, 2 runs (272 atoms): 807 to 988 s each on 16 vCPUs (AMD EPYC).", "HSE06 relaxation in our DFT code (270 atoms): 278 s on 16 vCPUs (AMD EPYC).", "HSE06 single point with a search for lower states in our DFT code (270 atoms): 558 s on 32 vCPUs (AMD EPYC).", "HSE06 relaxation of a reaction's end in our DFT code, 2 runs (272 atoms): 399 to 471 s each on 16 vCPUs (AMD EPYC, Intel Xeon).", "HSE06 elastic band in our DFT code (272 atoms): 96 s on one H100.", "HSE06 single point with a search for lower states in our DFT code, 3 runs (272 atoms): 36 to 37 s each on one H100.", "HISS single point with a search for lower states in our DFT code, 3 runs (272 atoms): 52 to 55 s each on one H100.", "HISS single point with a search for lower states in our DFT code (270 atoms): 734 s on 32 vCPUs (AMD EPYC).", "RPBE single point with a search for lower states in our DFT code, 4 runs (270 to 272 atoms): 82 to 239 s each on 16 vCPUs (AMD EPYC, Intel Xeon).", "r²SCAN+rVV10 single point with a search for lower states in our DFT code, 4 runs (270 to 272 atoms): 120 to 201 s each on 16 vCPUs (AMD EPYC, Intel Xeon, Intel Xeon 6975P-C).", "r²SCAN displacements of hydrogen in our DFT code, 3 runs (272 atoms): 395 to 1,150 s each on 16 vCPUs (Intel Xeon, Intel Xeon 6975P-C)."]}